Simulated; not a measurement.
{"material": "amorphous Ge₁₉Te₇₃Se₈", "nominal_atomic_percent": {"Ge": 19.0, "Se": 8.0, "Te": 73.0}, "how_its_cells_were_made": "A learned potential (a NEP) cooled 6 melts of about 100 atoms (starting temperature 1200 K) at 0.7 K/ps, under 0.3 GPa, and another, PET-MAD, annealed them. VASP, in r²SCAN+rVV10 without spin, then relaxed each glass's atoms and volume at 0 K. The melts were cooled under a load, which was chosen to bring six trial glasses near their measured densities. So fast a quench leaves more disorder than a real glass has, and the composition may really crystallise or unmix.", "cell": "Number 5 of 5. One cell's values scatter about the glass's.", "atoms_in_the_cell": {"Ge": 19, "Se": 8, "Te": 73}, "structure": {"method": "A learned potential's quench, last relaxed in r²SCAN+rVV10 by our DFT code.", "cubic_cell_side_angstrom": 15.157, "positions_angstrom": {"Ge": [[14.11, 11.09, 11.33], [5.68, 9.09, 14.21], [13.27, 0.7, 1.61], [9.68, 8.26, 7.6], [10.29, 4.9, 5.91], [4.22, 7.47, 10.82], [2.1, 7.83, 13.51], [7.17, 6.03, 12.58], [2.52, 9.74, 1.42], [6.28, 13.87, 6.24], [7.65, 1.68, 2.15], [7.63, 3.22, 14.08], [8.0, 11.34, 8.19], [6.33, 10.62, 4.5], [13.25, 5.09, 3.06], [10.46, 9.94, 10.89], [14.06, 13.38, 3.95], [7.73, 2.15, 5.72], [6.68, 0.92, 13.73]], "Se": [[7.79, 13.73, 8.09], [5.74, 4.73, 13.95], [8.85, 0.86, 4.06], [2.94, 5.96, 12.11], [6.46, 6.79, 10.43], [13.94, 0.6, 3.87], [9.91, 10.6, 7.02], [3.44, 7.87, 8.61]], "Te": [[10.66, 7.5, 9.97], [9.81, 13.74, 12.61], [8.03, 10.85, 10.73], [11.85, 3.31, 4.65], [0.63, 12.8, 5.83], [1.14, 1.44, 11.38], [12.71, 7.33, 12.83], [0.11, 4.98, 10.07], [3.06, 11.69, 14.85], [7.79, 4.63, 4.95], [10.8, 0.78, 13.93], [13.34, 3.27, 0.93], [0.08, 14.73, 0.23], [11.6, 12.56, 4.24], [7.26, 14.69, 0.7], [14.83, 8.46, 7.95], [13.69, 4.69, 12.31], [4.11, 1.29, 13.36], [1.79, 7.87, 4.36], [11.41, 6.85, 1.87], [7.7, 8.77, 3.33], [9.14, 3.5, 1.04], [7.58, 12.86, 4.18], [15.01, 12.35, 1.76], [0.46, 6.19, 6.33], [14.4, 9.52, 3.65], [5.42, 3.08, 2.39], [8.08, 7.98, 14.09], [10.79, 5.91, 14.48], [9.15, 1.72, 7.87], [14.89, 1.38, 7.57], [13.49, 10.23, 6.28], [7.29, 7.49, 6.83], [5.83, 11.5, 0.07], [1.75, 3.59, 4.92], [0.38, 12.83, 9.97], [8.83, 10.62, 1.61], [4.53, 6.87, 4.55], [4.31, 4.39, 5.81], [12.56, 0.04, 7.22], [8.97, 4.22, 12.06], [4.14, 12.63, 7.1], [4.61, 0.91, 10.48], [12.23, 11.22, 9.52], [3.82, 13.49, 2.88], [3.7, 10.88, 3.9], [5.35, 1.13, 6.01], [4.07, 9.75, 12.17], [1.15, 2.67, 1.1], [11.97, 2.06, 10.8], [5.92, 9.99, 7.11], [1.99, 14.02, 11.88], [5.6, 3.41, 9.85], [2.31, 10.19, 8.98], [4.61, 11.76, 9.8], [13.85, 3.99, 7.86], [3.78, 1.17, 1.26], [15.09, 9.05, 0.61], [7.46, 14.97, 11.53], [11.0, 14.65, 1.28], [9.79, 4.32, 8.42], [0.02, 8.71, 11.53], [13.79, 1.03, 12.68], [11.52, 10.2, 2.64], [3.41, 4.39, 8.57], [11.31, 7.26, 5.81], [1.65, 5.09, 2.47], [11.03, 10.1, 13.48], [2.27, 14.8, 4.83], [11.57, 14.65, 9.81], [4.09, 7.69, 0.64], [0.36, 6.41, 15.14], [13.02, 12.05, 13.49]]}}, "density": {"method": "The volume that VASP's r²SCAN+rVV10 gave after the learned potential's quench.", "known_error": "It was about 4% under the measured density in 32 chalcogenide glasses and films.", "g_per_cm3": 5.4}, "thermal_conductivity": {"method": "Calculated by the harmonic theory of Allen and Feldman, in r²SCAN+rVV10 without spin, by our plane-wave PAW DFT code. That relaxed the cell's atoms again at its volume, to 0.003 eV/Å, and found its force constants by perturbation theory, at 300 eV and Γ. They were interpolated to 4×4×4 wavevectors. The long-ranged forces of the Born charges are left out in this cell, where the filled and empty levels at that k-point, which may be a defect's, lie within 0.5 eV, and the levels there are smeared by 0.05 eV. A mode's diffusivity sums its couplings to the others by the heat flux, and we gave that sum's delta function a Gaussian's standard deviation of 0.27 meV, which is four spacings of the lower half of the modes. The modes have Bose–Einstein statistics, and the structure is frozen at every temperature. Anharmonicity, the long free paths of sound waves, any electrons' heat and a film's interfaces are left out.", "known_error": "It usually reads low, and it failed its check on changes. For about 35 chalcogenide glasses and films at room temperature, it gave a median of about 0.75 of the measured value, and 0.6 to 1.15 for eight in ten. Most bulk selenides read about 0.7, as did Ge₂Sb₂Te₅, the best-measured film, while one laboratory's films and two Te-rich glasses mostly read high. It followed the changes among bulk Ge–Ga–Se glasses, but among like tellurides it did worse than assuming none. Other temperatures are unchecked, and many such glasses soften or crystallise below 600 K.", "at_300_k_w_per_m_k": 0.125, "along_x_y_and_z_at_300_k_w_per_m_k": [0.132, 0.124, 0.12], "by_temperature_w_per_m_k": {"100 K": 0.119, "150 K": 0.123, "200 K": 0.124, "250 K": 0.125, "300 K": 0.125, "400 K": 0.126, "500 K": 0.126, "600 K": 0.126}}, "notes_on_the_results": {"remarks": ["One melt gave no relaxation. The relaxation stalled."]}, "run_times": ["r²SCAN+rVV10 relaxation, perturbation theory and Allen–Feldman sums in our DFT code (100 atoms): 3,493 s on 16 vCPUs (AMD EPYC)."]}